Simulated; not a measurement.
{"property": "binding energies and charge levels of a defect pair", "host": "fluorite CaF₂", "formula": "CaF2", "space_group": "Fm-3m", "defect": "O on a site of F next to Y on a site of Ca", "symbol": "O_F–Y_Ca", "method": "The defects' values and the gaps are calculated by DFT, and not measured. The main ones are the hybrid HSE06's, with PBE0's and r²SCAN's beside them where those were obtained. The program is the DFT code (and for some runs version 0.2.0), a plane-wave PAW code, at 420 eV, with one mean-value k-point in each supercell. In every functional the cell is held at r²SCAN's lattice, and the host's sites and the distances between them are r²SCAN's. At each charge r²SCAN relaxed many starts in the small cell (sites, bonds made or broken, spins and random moves), and the best of those in the main cell. HSE06 then relaxed the best few at the charges that might be stable, with further starts where a carrier might settle on one atom. PBE0, whose gap is wider, relaxed HSE06's lowest states again. Charged cells have Kumagai and Oba's correction (Phys. Rev. B 89, 195205), by our own code, with the static permittivity. Band edges are the perfect crystal's in the same functional, a hybrid's from a coarse mesh plus r²SCAN's change to a fine one, and they aren't shifted to the measured gap. As a check of the size, r²SCAN's lowest structures were relaxed again in the large cell. There is no spin–orbit coupling, dispersion term or vibrational energy. Each run's spin is collinear and fixed. Open shells with no net spin were tried only on dangling bonds in a covalent crystal, or where some moments had turned over by themselves. Holes on separate anions were mostly tried only with parallel spins, so their net spin is undecided.", "known_error": "Against 60 measured levels of pairs, most of them in Si and none a deep one in an oxide, this method's HSE06 missed by 0.09 eV on average and by at most 0.42, so close levels or spins may be in the wrong order, and 14 of the 60 came out metastable or at or beyond a band's edge. Against 18 measured binding energies HSE06 missed by 0.21 eV on average and by at most 0.74, nearly always binding too strongly. Other functionals' values weren't checked against measurements. Levels in wide-gap oxides and nitrides are probably less sure, since they move with the share of exact exchange. The large cell moved about 95% of r²SCAN's levels and bindings by 0.09 eV or less, though it tends to move a layered host's further. Searching 61 defects again, with three times the random moves, found a lower state in HSE06 for 5 of them, by 0.2 to 0.5 eV, and at 7 of 183 stable charges.", "definitions": "The two parts are nearest neighbours of their kinds of site, and an interstitial lies beside its partner or on an atom beside it. A binding energy is the separate parts' energy less the pair's, so it's positive where they attract. At a fixed charge the parts share it in the cheapest way that their counted states allow, which may leave a hole (h⁺) or an electron (e⁻) to the crystal. At a given Fermi level each has its own stable charge, and electrons come and go at that level. A neutral defect is the lowest of its neutral state and its charged ones with their carriers given to the crystal, at the band's edge or self-trapped. Each charge has the lowest sites, shape and spin that were found for it, so a level may join states on unlike sites. Levels are thermodynamic. Stable charges, structures and unlabelled values are HSE06's. A level at or just beyond an edge is of a localised state, and may lie inside the real gap, above all where HSE06's is too narrow. Another functional's values are for the same charges, from its own valence band, and may lie outside its own gap. They're left out where no such state was obtained in it, or its lowest isn't counted. A state isn't counted if a carrier has over 30% of its weight spread on the far half of the atoms, so shallow, hydrogen-like levels are missing, and such a donor or acceptor shows as charged across the gap. Nor is one in which the host breaks down at an extreme charge, by joining its anions with more holes than the parts bring or by further atoms leaving their sites, though most that have a milder charge's shape do count, as do most pairs with v_O at +2. Such states weren't searched in full. A state's energy is its cell's less the perfect cell's, with its electrons exchanged at the valence band's top and no reservoir for its atoms. Its nearest atoms are in Å from its middle. An atom's moment is the spin in its share of the cell, which can be a neighbour's dangling bond's. A small v is a vacancy.", "notes_with_values_in_HSE06_unless_they_name_another_method": ["Some of these results are doubtful; see the notes after them."], "band_gap_eV": {"HSE06": 9.45, "PBE0": 10.22, "r2SCAN": 8.03}, "binding_energies": {"at_fixed_charge": [{"reaction": "O_F(+1) + Y_Ca(+1) → O_F–Y_Ca(+2)", "binding_eV": {"HSE06": -0.45, "PBE0": -0.45, "r2SCAN": -0.45, "r2SCAN_in_the_large_cell": -0.46}}, {"reaction": "O_F(0) + Y_Ca(+1) → O_F–Y_Ca(+1)", "binding_eV": {"HSE06": 0.08, "PBE0": 0.08, "r2SCAN": 0.09, "r2SCAN_in_the_large_cell": 0.08}}, {"reaction": "O_F(-1) + Y_Ca(+1) → O_F–Y_Ca(0)", "binding_eV": {"HSE06": 1.12, "PBE0": 1.12, "r2SCAN": 1.13, "r2SCAN_in_the_large_cell": 1.12}}, {"reaction": "O_F(-1) + Y_Ca(-1) → O_F–Y_Ca(-2)", "binding_eV": {"HSE06": 0.03, "PBE0": 0.03, "r2SCAN": 0.0, "r2SCAN_in_the_large_cell": -0.01}}], "by_fermi_level_in_HSE06": [{"fermi_level": "the host's own trapped hole's", "reaction": "O_F(+2) + Y_Ca(+1) + e⁻ → O_F–Y_Ca(+2)", "binding_eV": {"HSE06": -0.92}}, {"fermi_level": "mid-gap", "reaction": "O_F(-1) + Y_Ca(+1) → O_F–Y_Ca(0)", "binding_eV": {"HSE06": 1.12}}, {"fermi_level": "the conduction band's bottom", "reaction": "O_F(-1) + Y_Ca(-1) → O_F–Y_Ca(-2)", "binding_eV": {"HSE06": 0.03}}], "between_neutral_defects_in_HSE06": {"binding_eV": {"HSE06": 5.81}, "with_their_carriers_in_the_crystal": []}, "further_apart_in_r2SCAN": {"charge": 0, "about": "Some pairings beyond nearest neighbours, on the nearest pair's kinds of site, each relaxed once at its spin, with no search. A negative energy means that it's bound more strongly.", "pairings": [{"sites_apart_Å": 4.51, "energy_above_the_nearest_pair_eV": {"r2SCAN": 0.64}}, {"sites_apart_Å": 4.51, "energy_above_the_nearest_pair_eV": {"r2SCAN": 0.65}}]}}, "stable_charges_in_HSE06": [2, 1, 0, -2], "charge_transition_levels": [{"transition": "(+2/+1)", "above_valence_band_eV": {"HSE06": 1.65, "PBE0": 2.04, "r2SCAN": 0.44, "r2SCAN_in_the_large_cell": 0.43}, "below_conduction_band_in_HSE06_eV": 7.8}, {"transition": "(+1/0)", "above_valence_band_eV": {"HSE06": 3.15, "PBE0": 3.56, "r2SCAN": 2.02, "r2SCAN_in_the_large_cell": 2.03}, "below_conduction_band_in_HSE06_eV": 6.3}, {"transition": "(0/-2)", "above_valence_band_eV": {"HSE06": 9.35, "PBE0": 9.75, "r2SCAN": 8.21, "r2SCAN_in_the_large_cell": 8.21}, "below_conduction_band_in_HSE06_eV": 0.1}], "levels_of_metastable_charges_between": [{"transition": "(-1/-2)", "above_valence_band_eV": {"HSE06": 9.14, "r2SCAN": 8.04}, "below_conduction_band_in_HSE06_eV": 0.32}], "parts_alone": {"O_F": {"stable_charges_in_HSE06": [2, 1, 0, -1], "charge_transition_levels": [{"transition": "(+2/+1)", "above_valence_band_eV": {"HSE06": 0.86, "PBE0": 1.25, "r2SCAN": -0.09, "r2SCAN_in_the_large_cell": -0.06}, "below_conduction_band_in_HSE06_eV": 8.59}, {"transition": "(+1/0)", "above_valence_band_eV": {"HSE06": 2.19, "PBE0": 2.58, "r2SCAN": 0.97, "r2SCAN_in_the_large_cell": 0.96}, "below_conduction_band_in_HSE06_eV": 7.27}, {"transition": "(0/-1)", "above_valence_band_eV": {"HSE06": 4.19, "PBE0": 4.6, "r2SCAN": 3.07, "r2SCAN_in_the_large_cell": 3.07}, "below_conduction_band_in_HSE06_eV": 5.26}]}, "Y_Ca": {"stable_charges_in_HSE06": [1, -1], "charge_transition_levels": [{"transition": "(+1/-1)", "above_valence_band_eV": {"HSE06": 8.8, "PBE0": 9.2, "r2SCAN": 7.65, "r2SCAN_in_the_large_cell": 7.65}, "below_conduction_band_in_HSE06_eV": 0.65}], "levels_of_metastable_charges_between": [{"transition": "(+1/0)", "above_valence_band_eV": {"HSE06": 8.88, "PBE0": 9.28, "r2SCAN": 7.65, "r2SCAN_in_the_large_cell": 7.66}, "below_conduction_band_in_HSE06_eV": 0.57}, {"transition": "(0/-1)", "above_valence_band_eV": {"HSE06": 8.73, "PBE0": 9.12, "r2SCAN": 7.64, "r2SCAN_in_the_large_cell": 7.64}, "below_conduction_band_in_HSE06_eV": 0.72}]}}, "states": [{"method": "HSE06", "charge": 2, "stable_for_fermi_levels_eV": [0.0, 1.65], "net_spin_μB": 0, "structure": "One F lies between the sites, with 1 O at 1.46 Å, 2 Ca at 2.27 to 2.28 Å and 4 F at 2.69 to 2.89 Å. One O lies on a 4-fold site of F, with 1 F at 1.46 Å, 1 Y at 2.37 Å and 3 Ca at 2.50 to 2.59 Å. One Y lies on an 8-fold site of Ca, with 7 F at 2.24 to 2.32 Å and 1 O at 2.37 Å. A 4-fold site of F is empty, 1.33 Å from the F, 2.71 Å from the O and 4.53 Å from the Y.", "energy_eV": {"HSE06": -1796.933}, "of_which_Kumagai_Oba_correction_eV": 1.001, "nearest_atoms": ["F -0.18 0.73 0.18", "O -0.39 -0.70 0.38", "Y 0.99 -2.06 -0.98", "F 2.25 -0.71 -2.24", "F 2.28 -3.35 -2.27", "F -0.39 -3.17 0.39", "F 2.25 -3.37 0.35", "F -0.35 -3.38 -2.24", "Ca 1.15 0.60 2.03", "Ca -2.02 0.59 -1.15", "F -0.41 -0.76 -2.29", "F 2.29 -0.74 0.41", "F -0.42 4.45 0.42", "Ca -1.86 -2.07 1.86", "Ca 1.03 3.45 -1.03", "Ca -1.87 3.45 1.87", "F -0.38 2.03 2.93", "F -2.94 2.02 0.38", "F -0.47 2.02 -2.16", "F 2.17 2.04 0.48", "F -0.38 -0.70 3.16", "F -3.17 -0.72 0.37"], "next_state_found": {"method": "HSE06", "higher_by_eV": {"HSE06": 0.13}, "net_spin_μB": 0, "structure": "One F lies between the sites, with 1 O at 1.47 Å, 2 Ca at 2.26 to 2.27 Å and 4 F at 2.76 to 2.78 Å. One Y lies on an 8-fold site of Ca, with 7 F at 2.18 to 2.24 Å. One O lies on a 4-fold site of F, with 1 F at 1.47 Å and 4 Ca at 2.48 to 2.52 Å. A 4-fold site of F is empty, 1.08 Å from the F, 2.51 Å from the Y and 2.55 Å from the O."}}, {"method": "HSE06", "charge": 1, "stable_for_fermi_levels_eV": [1.65, 3.15], "net_spin_μB": 1, "structure": "One Y lies on an 8-fold site of Ca, with 7 F at 2.25 to 2.29 Å and 1 O at 2.29 Å. One O lies on a 4-fold site of F, with 1 Y at 2.29 Å, 3 Ca at 2.44 to 2.48 Å and 6 F at 2.52 to 2.80 Å. Those two atoms are 2.29 Å apart. Its largest moments, in μB, are 0.92 on O.", "energy_eV": {"HSE06": -1795.284}, "of_which_Kumagai_Oba_correction_eV": 0.295, "nearest_atoms": ["Y 0.65 -0.67 0.67", "O -0.65 0.67 -0.67", "F -0.65 -1.97 1.96", "F 1.99 -1.93 -0.66", "F 1.99 0.67 1.94", "F 1.86 0.70 -0.69", "F 1.99 -1.97 1.98", "F -0.64 0.66 2.00", "F -0.64 -2.00 -0.66", "Ca -2.06 -0.65 -2.16", "Ca -2.06 2.16 0.65", "Ca 0.65 2.16 -2.16", "F -3.30 0.72 -0.72", "F -0.69 3.47 -0.74", "F -0.68 0.74 -3.47"]}, {"method": "HSE06", "charge": 0, "stable_for_fermi_levels_eV": [3.15, 9.35], "net_spin_μB": 0, "structure": "One Y lies on an 8-fold site of Ca, with 1 O at 2.08 Å and 7 F at 2.31 to 2.46 Å. One O lies on a 4-fold site of F, with 1 Y at 2.08 Å, 3 Ca at 2.29 Å and 6 F at 2.74 to 2.85 Å. Those two atoms are 2.08 Å apart.", "energy_eV": {"HSE06": -1792.133}, "of_which_Kumagai_Oba_correction_eV": 0, "nearest_atoms": ["Y 0.60 -0.60 0.60", "O -0.60 0.60 -0.60", "Ca -1.97 -0.63 -1.97", "Ca 0.63 1.97 -1.97", "Ca -1.97 1.97 0.63", "F -0.62 0.62 2.13", "F 2.13 0.62 -0.62", "F -0.62 -2.13 -0.62", "F 2.00 -2.00 -0.64", "F 2.00 0.64 2.00", "F -0.64 -2.00 2.00", "F 2.02 -2.02 2.03", "F -0.67 3.45 -0.67", "F -3.45 0.67 -0.66", "F -0.67 0.67 -3.45"]}, {"method": "HSE06", "charge": -1, "stable_for_fermi_levels_eV": null, "net_spin_μB": 1, "structure": "One Y lies on an 8-fold site of Ca, with 1 O at 2.11 Å and 7 F at 2.30 to 2.59 Å. One O lies on a 4-fold site of F, with 1 Y at 2.11 Å, 3 Ca at 2.19 to 2.27 Å and 3 F at 2.70 to 2.79 Å. Those two atoms are 2.10 Å apart. Its largest moments, in μB, are 0.23 on Y.", "energy_eV": {"HSE06": -1782.564}, "of_which_Kumagai_Oba_correction_eV": 0.152}, {"method": "HSE06", "charge": -2, "stable_for_fermi_levels_eV": [9.35, 9.45], "net_spin_μB": 0, "structure": "One F lies between the sites, with 5 Ca at 2.43 to 2.72 Å and 7 F at 2.49 to 2.63 Å. One Y lies on an 8-fold site of Ca, with 1 O at 2.13 Å and 6 F at 2.35 to 2.54 Å. One O lies on a 4-fold site of F, with 1 Y at 2.13 Å, 3 Ca at 2.27 Å and 6 F at 2.74 to 2.85 Å. A 4-fold site of F is empty, 2.19 Å from the F, 2.28 Å from the Y and 3.74 Å from the O.", "energy_eV": {"HSE06": -1773.428}, "of_which_Kumagai_Oba_correction_eV": 0.712, "nearest_atoms": ["F 1.26 1.96 1.95", "Y -1.20 -0.69 -0.69", "O -0.05 -1.96 -1.96", "Ca -1.17 1.99 1.99", "Ca 1.32 2.00 -0.48", "Ca 1.32 -0.48 2.00", "Ca -1.29 -3.30 -3.30", "Ca 1.29 -3.31 -0.72", "Ca 1.29 -0.72 -3.31", "F -0.03 0.78 -2.10", "F -0.03 -2.10 0.78", "F -2.67 -2.00 0.64", "F -2.67 0.64 -2.00", "F -2.80 0.65 0.65", "F 2.91 0.63 0.63", "F -0.07 3.58 0.61", "F -0.07 0.61 3.58", "F -0.06 3.49 3.49", "F -2.85 -2.05 -2.05", "F 2.81 3.50 0.64", "F 2.81 0.65 3.50", "F 2.75 3.48 3.49", "Ca 3.97 2.06 2.06", "Ca 1.35 4.67 2.05", "Ca 1.35 2.05 4.67", "F 2.79 -2.04 -2.04"], "next_state_found": {"method": "HSE06", "higher_by_eV": {"HSE06": 0.08}, "net_spin_μB": 0, "structure": "One F lies between the sites, with 7 F at 2.44 to 2.64 Å, 4 Ca at 2.45 to 2.75 Å and 1 Y at 2.46 Å. One Y lies on an 8-fold site of Ca, with 1 O at 2.16 Å and 7 F at 2.36 to 2.70 Å. One O lies on a 4-fold site of F, with 1 Y at 2.16 Å, 3 Ca at 2.27 to 2.29 Å and 6 F at 2.68 to 2.88 Å. A 4-fold site of F is empty, 2.19 Å from the F, 2.18 Å from the Y and 3.71 Å from the O."}}], "search": {"charges_tried": [-4, -3, -2, -1, 0, 1, 2, 3, 4], "r2SCAN_relaxations_in_the_small_cell": 514, "r2SCAN_relaxations_in_the_main_cell": 74, "HSE06_relaxations": 26}, "host_crystal": {"lattice": "relaxed in r²SCAN", "primitive_cell_Å": ["2.7193 -2.7193 0.0000", "-2.7193 0.0000 -2.7193", "2.7193 2.7193 0.0000"], "atoms_Å": ["Ca 0.0000 0.0000 0.0000", "F 1.3596 -1.3596 -1.3596", "F 1.3596 1.3596 -1.3596"], "static_permittivity_in_r2SCAN_xx_yy_zz": [7.2, 7.2, 7.2], "supercells": {"small": {"atoms": 72, "nearest_image_Å": 10.2}, "main": {"atoms": 120, "nearest_image_Å": 12.8, "matrix": [[-4, -3, -1], [-2, 2, 1], [-2, -3, -4]], "k_point": [0.23, -0.23, 0.25]}, "large": {"atoms": 240, "nearest_image_Å": 16.3}}}, "notes_on_the_results": {"notes_with_values_in_HSE06_unless_they_name_another_method": ["O_F–Y_Ca(+2) has more of the host's atoms off their sites than at 0, so its further carriers may be held by the rearranged host as much as by the defect.", "O_F–Y_Ca(-2) has more of the host's atoms off their sites than at 0, so its further carriers may be held by the rearranged host as much as by the defect.", "O_F(+2) has more of the host's atoms off their sites than at -1, so its further carriers may be held by the rearranged host as much as by the defect.", "O_F(+1) has more of the host's atoms off their sites than at -1, so its further carriers may be held by the rearranged host as much as by the defect.", "Y_Ca(-1) has more of the host's atoms off their sites than at +1, so its further carriers may be held by the rearranged host as much as by the defect.", "In HSE06 the host traps a hole by itself, 0.40 eV from the band's edge, so a further one that a defect holds no more than 0.05 eV deeper isn't counted."]}, "run_times": ["search of many r²SCAN relaxations, four at a time, in the small cell, 12 runs (72 atoms): 592 to 1,650 s each on 16 vCPUs (AMD EPYC).", "r²SCAN relaxation, in the main cell, 77 runs: 32 to 261 s each on 8 vCPUs (AMD EPYC, Intel Xeon).", "HSE06 band edges, in the primitive cell (3 atoms): 7 s on 32 vCPUs (AMD EPYC).", "r²SCAN band edges, in the primitive cell, 2 runs (3 atoms): 5 to 17 s each on 32 vCPUs (AMD EPYC).", "HSE06 relaxation, in the main cell, 27 runs: 5 to 14 s each on one H100.", "r²SCAN relaxation, in the large cell, 6 runs: 4 to 11 s each on one H100.", "PBE0 relaxation, in the main cell, 6 runs: 5 to 8 s each on one H100.", "PBE0 band edges, in the primitive cell (3 atoms): 6 s on 32 vCPUs (AMD EPYC)."]}